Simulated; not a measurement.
{"formula": "CsAlBP2O8(OH)", "space_group": "P2_1/c", "property": "relaxed structure and formation energy", "method": {"name": "r²SCAN", "program": "dft", "known_error": "On oxides and halides in our tests, it missed measured formation enthalpies by 0.07 eV per atom and volumes by 1% on average. Its competing phases and elements may have used any of our builds. Put on one zero, their energies agreed within 0.13 meV per atom in nine of ten, but about one magnetic run in fifty ended in another state."}, "notes": ["A learned potential took the relaxation's first steps, and DFT finished it. No distortion of lower symmetry was looked for, except any that an order of spins or orbitals brings, so the crystal may be unstable against one.", "The hull is built from a list of measured and predicted phases of these elements, in the same method. Most of those were relaxed by a learned potential and then loosely by DFT, which in a few left the potential's cell as it was.", "A label such as P1 counts that element's sites, in the structure's order.", "Our list of phases has no other structure of this formula, so none was compared.", "The gap in r²SCAN is typically 20 to 30% too narrow, by our tests."], "structure": {"cell": {"a": 9.284, "b": 8.726, "c": 9.499, "beta": 104.72}, "sites": [["Cs", "4e", 0.1946, 0.382, 0.0569], ["Al", "4e", 0.1969, 0.6537, 0.4288], ["H", "4e", 0.3938, 0.0504, 0.0027], ["B", "4e", 0.343, 0.0336, 0.2021], ["P", "4e", 0.0707, 0.5727, 0.7012], ["P", "4e", 0.411, 0.7275, 0.2193], ["O", "4e", 0.0744, 0.5116, 0.3079], ["O", "4e", 0.0763, 0.654, 0.561], ["O", "4e", 0.0956, 0.6809, 0.831], ["O", "4e", 0.1999, 0.05, 0.2366], ["O", "4e", 0.3101, 0.0242, 0.0405], ["O", "4e", 0.3368, 0.6328, 0.315], ["O", "4e", 0.3345, 0.7173, 0.059], ["O", "4e", 0.4248, 0.1731, 0.2559], ["O", "4e", 0.4281, 0.6016, 0.7697]], "relaxed_in": "r²SCAN", "before_relaxation": {"source": "a measured one from the Crystallography Open Database", "space_group": "P2_1/c", "cell": {"a": 9.207, "b": 8.696, "c": 9.469, "beta": 104.19}, "sites": [["Cs", "4e", 0.1955, 0.384, 0.054], ["Al", "4e", 0.1997, 0.6531, 0.4266], ["H", "4e", 0.3907, 0.0638, 0.0085], ["B", "4e", 0.3428, 0.0347, 0.1995], ["P", "4e", 0.0698, 0.5746, 0.6993], ["P", "4e", 0.4125, 0.7286, 0.2156], ["O", "4e", 0.0778, 0.5073, 0.3106], ["O", "4e", 0.0782, 0.6567, 0.5605], ["O", "4e", 0.0958, 0.682, 0.8297], ["O", "4e", 0.1965, 0.0508, 0.2327], ["O", "4e", 0.316, 0.0251, 0.0394], ["O", "4e", 0.335, 0.6325, 0.3081], ["O", "4e", 0.3404, 0.719, 0.055], ["O", "4e", 0.4221, 0.1752, 0.2569], ["O", "4e", 0.4271, 0.6012, 0.7682]]}}, "values": {"formation_energy_eV_per_atom": -2.547, "energy_above_hull_meV_per_atom": 0, "cohesive_energy_eV_per_atom": 5.56, "band_gap_eV": 6.04, "gap_is_direct": true, "least_direct_gap_eV": 6.04, "density_g_per_cm3": 3.37, "volume_Å3_per_atom": 12.4, "magnetic_order": "none", "dimensions_of_bonding": 3, "is_polar": false, "nearest_neighbours_Å": {"H–O": 0.96, "B–O": 1.45, "P–O": 1.51, "Al–O": 1.84, "Cs–O": 3.07}, "neighbours": {"Cs": "11 O at 3.07 to 3.47 Å [1 more O at 3.84 Å]", "Al": "6 O at 1.84 to 2.02 Å [AlO₆ octahedron, angles 83 to 97°]", "H": "1 O at 0.96 Å, facing 1 O at 2.75 Å (O–H···O 121°, beyond van der Waals contact)", "B": "4 O at 1.45 to 1.49 Å", "P1 and P2": "4 O at 1.51 to 1.58 Å", "O1, O2, O6 and O7": "1 P at 1.51 to 1.52 Å, 1 Al at 1.87 to 1.90 Å (P–O–Al 133 to 140°) and 1 Cs at 3.09 to 3.30 Å", "O3": "1 P at 1.52 Å, 1 Al at 1.84 Å (P–O–Al 148°) and 2 Cs at 3.19 and 3.35 Å", "O4": "1 B at 1.45 Å, 1 P at 1.58 Å (B–O–P 125°) and 2 Cs at 3.11 and 3.36 Å", "O5": "1 H at 0.96 Å, 1 B at 1.49 Å, 1 Al at 2.02 Å (B–O–Al 122°) and 1 Cs at 3.32 Å", "O8": "1 B at 1.46 Å, 1 P at 1.56 Å (B–O–P 135°) and 1 Cs at 3.07 Å", "O9": "1 B at 1.47 Å, 1 P at 1.56 Å (B–O–P 129°) and 1 Cs at 3.47 Å"}, "shortest_distances_of_other_pairs_Å": {"Cs–B": 3.48, "Cs–P": 3.68}, "lowest_mixture_of_other_formulas": [{"formula": "CsAlP2O7", "space_group": "P2_1/c", "share_of_atoms": 0.524, "formation_energy_eV_per_atom": -2.704, "structure_is_by_analogy": true}, {"formula": "Cs2B10O14(OH)4·H2O", "space_group": "P-1", "share_of_atoms": 0.176, "formation_energy_eV_per_atom": -2.235, "structure_is_by_analogy": true}, {"formula": "CsHB2P2O9", "space_group": "P2_1/c", "share_of_atoms": 0.143, "formation_energy_eV_per_atom": -2.375, "structure_is_from": "the Materials Project"}, {"formula": "AlPO4·2H2O", "space_group": "P2_1/c", "share_of_atoms": 0.086, "formation_energy_eV_per_atom": -1.968, "structure_is_from": "the Materials Project"}, {"formula": "AlPO4", "space_group": "P3_221", "share_of_atoms": 0.071, "formation_energy_eV_per_atom": -2.86, "structure_is_from": "the Materials Project"}], "energy_above_that_mixture_meV_per_atom": -24}, "measured": ["Measured at 295 K: a = 9.207 Å, b = 8.696 Å, c = 9.469 Å and β = 104.19° (Mi et al., Zeitschrift für Kristallographie - New Crystal Structures, 2002; COD 8100658). The relaxed volume is 1.3% larger. In the measured cell, the relaxed fractional coordinates put every atom but H within 0.08 Å of its measured place, and every H within 0.14 Å. A measured place of H is often rough, above all where it was found with X-rays, which hardly see H and put it too near the atom that it is bonded to.", "Measured: volume 12.25 Å³/atom (295 K, diffraction)."], "notes_on_the_results": {"notes": ["Through its 6 O, Al shares corners with 1 B and 5 P. Through its 4 O, B shares corners with 1 Al and 3 P. Through its 4 O, P1 shares corners with 3 Al and 1 B. Through its 4 O, P2 shares corners with 2 Al and 2 B. That count leaves out Cs.", "The formation energy is relative to bcc Cs, fcc Al, H₂ molecules, α-rhombohedral B, black P (measured enthalpies usually start from red P or else from white P, which lies higher) and O₂ molecules.", "The relaxed crystal is itself among the listed phases, one from the Materials Project, and the Materials Project or the COD lists a sample in its space group.", "No moments survive from a start with parallel spins.", "The band gap is direct, at Γ. The valence bands are as high at the zone-boundary point k = (0.5, 0.5, 0), to within 0.01 eV. Here k is in the reciprocal axes of the conventional cell."]}, "run_times": {"relaxation_and_ground_state": ["The learned potential PET-MAD, first guess at the structure, which DFT may not use (60 atoms): 27 s on 4 vCPUs (AMD EPYC).", "r²SCAN single point, 2 runs (60 atoms): 17 s (18 k-points, spin-polarised) and 24 s (60 k-points) on 16 vCPUs (AMD EPYC).", "r²SCAN relaxation (60 atoms, 18 k-points, 6 steps): 18 s on 16 vCPUs (AMD EPYC).", "r²SCAN single point with band energies, 3 runs (60 atoms, 18 k-points): from 19 s (bands at 17 k-points) to 33 s (bands at 46 k-points) on 16 vCPUs (AMD EPYC), summing to 79 s.", "Together these used 39 vCPU-minutes."]}}